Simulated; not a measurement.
{"formula": "ZnGa8Al5", "space_group": "I-4", "property": "orbital make-up of the electronic states", "method": {"name": "r²SCAN, with Löwdin's projections of the states", "program": "our DFT code", "known_error": "In our tests on 61 crystals, our DFT code and VASP agreed within 0.05 eV on a centre and 1 point on a share nine times in ten, but another choice of orbitals often changes a share by 10 to 60% of itself, and typically moves a centre by 0.1 eV, or by 0.3 for an early metal's d and 0.7 for a metal's p."}, "notes": ["Our DFT code projects the states on free atoms' orbitals, made orthogonal by Löwdin's method, and our own script averages over energy, so counts and shares are approximate.", "A shell's centre is the mean energy of the middle 80% of its filled states, over all its element's atoms, and its marks are the means around their 10% and 90% points. Its count includes its share of the bonds, so a formally empty shell has one too.", "In our tests against measurement (in arXiv:1505.05245 and arXiv:2007.11150), r²SCAN put the d states of Zn and Cd 1.6 to 3.2 eV too high.", "Energies are from the Fermi level, and states are counted down to −17 eV. A shell may have gaps between its marks, so its centre is a mean and needn't be a level. Weight in a distant band can pull a mark far out, and the centre too.", "Densities of states are of both spins, and are converged to about 5%, except beside narrow peaks and in dips. Those at the Fermi level are averaged over about 0.1 eV, so beside a steep edge they take in its tail.", "The rest of the states lies in shells that aren't named, such as most elements' outer s, or in no orbital, as between the atoms. Most metals' empty p shells aren't projected on, so their neighbours' counts and shares take in part of that weight."], "caution": "The crystal's structure or ground state is in some doubt; see the notes after the results.", "structure": {"cell": {"a": 8.559, "c": 6.955}, "sites": [["Zn", "2a", 0, 0, 0], ["Ga", "8g", 0.0585, 0.1542, 0.3214], ["Ga", "8g", 0.1752, 0.3386, 0.0094], ["Al", "2c", 0, 0.5, 0.25], ["Al", "8g", 0.1512, 0.3932, 0.6271]], "relaxed_in": "r²SCAN", "starting_structure": "a calculated one from the Alexandria database"}, "values": {"filled_shells": {"Zn 3d": {"electrons_per_atom": 10.0, "centre_eV": -7.71, "lower_mark_eV": -7.9, "upper_mark_eV": -7.4}, "Ga 4s": {"electrons_per_atom": 1.2, "centre_eV": -6.09, "lower_mark_eV": -10.3, "upper_mark_eV": -1.1}, "Ga 4p": {"electrons_per_atom": 2.1, "centre_eV": -4.12, "lower_mark_eV": -8.8, "upper_mark_eV": -1.0}, "Al 3p": {"electrons_per_atom": 1.9, "centre_eV": -4.58, "lower_mark_eV": -9.5, "upper_mark_eV": -0.9}}, "states_at_the_fermi_level_per_eV_per_atom": 0.35, "mean_states_per_eV_per_atom_in_ranges_from_the_fermi_level": {"−1.5 to 0 eV": 0.3, "−0.3 to 0 eV": 0.36, "0 to 0.3 eV": 0.34, "0 to 1.5 eV": 0.38}, "shares_at_the_fermi_level_percent": {"Ga 4p": 37, "Al 3p": 24, "Ga 4s": 18, "the rest": 21}, "states_at_the_fermi_level_per_eV_per_atom_of_its_element": {"Zn 3d": 0.009, "Ga 4s": 0.11, "Ga 4p": 0.23, "Al 3p": 0.24}}, "ground_state": {"method": "r²SCAN", "program": "our DFT code", "energy_above_hull_meV_per_atom": 125, "magnetic_order": "none"}, "notes_on_the_results": {"notes": ["Within 1.5 eV of the Fermi level the density of states, per eV and atom and averaged over about 0.1 eV, is highest (0.43) at +1.15 eV. Within 1.5 eV of the Fermi level it is lowest (0.21) at −1.20 eV.", "The remaining notes are on the crystal's structure and ground state.", "The crystal's relaxation moved far from the starting structure."]}, "run_times": {"this_property": ["Our DFT code, r²SCAN single point with density of states (14 atoms, 7×7×7 k-mesh, 12×12×12 k-mesh for the density of states): 46 s on 16 vCPUs (AMD EPYC)."]}}